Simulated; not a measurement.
{"formula": "RbLi7Ge8", "space_group": "P6_3mc", "property": "Bader charges", "method": {"name": "r²SCAN, with Bader's analysis of the density", "program": "our DFT code", "known_error": "In our tests on over 100 crystals, our DFT code's and VASP's mean charges of an element differed by 0.01 e in the median, and by about 0.3 e at most, in perchlorates, where our DFT code's match a calculation with all the electrons."}, "notes": ["Sites are numbered by element in the order of the structure's list, and are given only where an element's atoms differ by 0.05 e or more.", "A Bader charge is not an oxidation state: in a salt it's usually smaller, and in an alloy it also counts how the atoms share the space.", "Our own script averages the atoms' charges, and gives any maximum of the density on a bond between two like atoms of a non-metal or metalloid to those atoms."], "values": {"mean_charges_e": {"Rb": 0.77, "Li": 0.87, "Ge": -0.86}, "charges_of_unlike_sites_e": {"Ge1": -1.17, "Ge2": -0.78, "Ge3": -1.1, "Ge4": -0.8, "Ge5": -0.75}, "mean_basin_volumes_Å3": {"Rb": 30.9, "Li": 4.1, "Ge": 34.5}}, "structure": {"cell": {"a": 9.694, "c": 16.475}, "sites": [["Rb", "2b", "1/3", "2/3", 0], ["Rb", "2b", "1/3", "2/3", 0.429], ["Li", "2a", 0, 0, 0.1213], ["Li", "2a", 0, 0, 0.4372], ["Li", "6c", 0.1602, 0.8398, 0.8686], ["Li", "6c", 0.1664, 0.8336, 0.6845], ["Li", "6c", 0.4429, 0.5571, 0.2228], ["Li", "6c", 0.4744, 0.5256, 0.5876], ["Ge", "2b", "1/3", "2/3", 0.6628], ["Ge", "6c", 0.0905, 0.9095, 0.2789], ["Ge", "6c", 0.1726, 0.8274, 0.1518], ["Ge", "6c", 0.4205, 0.5795, 0.7916], ["Ge", "12d", 0.0028, 0.2629, 0.5202]], "relaxed_in": "r²SCAN", "starting_structure": "a calculated one from the Materials Project"}, "ground_state": {"method": "r²SCAN", "program": "our DFT code", "energy_above_hull_meV_per_atom": 34, "magnetic_order": "none"}, "notes_on_the_results": {"notes": ["The remaining notes are on the crystal's structure and ground state.", "At its size, the gap in r²SCAN is typically 20 to 40% too narrow, by our tests, and can be under half the real one."]}, "run_times": {"this_property": ["Our DFT code, r²SCAN single point with Bader charges (64 atoms, 48 k-points): 48 s on 16 vCPUs (AMD EPYC)."]}}